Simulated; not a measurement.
{"formula": "Ba3Ru(CN)3", "space_group": "P6_3/m", "property": "optical response and colour of a metal", "method": {"name": "r²SCAN", "program": "dft", "known_error": "In our tests on 21 metals, its reflectance near 633 nm missed the measured one by 4 percentage points in the median, but by 19 to 28 in copper, TiN and AuAl₂, and in an earlier test by 38 in VN."}, "notes": ["The spectrum is that of independent particles, without local fields or spin–orbit coupling. The free electrons' damping isn't calculated, but taken as 0.1 eV. The transitions between bands are smeared by 0.1 eV, and their lifetimes, which would smooth peaks and dips, are left out.", "A reflectance is a flat surface's at normal incidence, and the colour is that of its mirror reflection in daylight. They and ε are means over polarisations. The film is free-standing and has that mean ε, and the sunlight is AM1.5G. The sphere is far smaller than the wavelength, and a value for a range is a mean over photon energy. The dip is the lowest clear local minimum from 390 to 750 nm, and its place is only rough."], "caution": "Some of these results are doubtful; see the notes after them.", "structure": {"cell": {"a": 9.286, "c": 5.777}, "sites": [["Ba", "6h", 0.3827, 0.0745, 0.25], ["Ru", "2c", "1/3", "2/3", 0.25], ["C", "6h", 0.1455, 0.697, 0.25], ["N", "6h", 0.0234, 0.716, 0.25]], "relaxed_in": "r²SCAN", "starting_structure": "a guess, made by putting other elements into another crystal's structure, and relaxing or resizing it with learned potentials"}, "values": {"unscreened_plasma_energy_of_free_electrons_eV": null, "polarisation_of_plasmon_and_onset": "none, as they are those of the mean ε", "lowest_plasmon_eV": null, "interband_onset_eV": null, "reflectance_percent": {"450 nm": 29, "550 nm": 26, "633 nm": 26, "650 nm": 27}, "permittivity_at_633_nm": {"ε1": 7.6, "ε2": 5.9}, "dip_in_reflectance": {"wavelength_nm": 720, "reflectance_percent": 22}, "interband_ε2": {"0.5 eV": 0.01, "0.75 eV": 0.13, "1 eV": 0.57, "1.25 eV": 1.2, "1.5 eV": 2.7, "2 eV": 5.3, "3 eV": 8.1, "5 eV": 2.6}, "colour_CIELAB": {"L*": 58, "a*": 0, "b*": -5, "C*": 5}, "sunlight_absorbed_by_an_opaque_piece_percent": 72, "daylight_through_a_10_nm_film_percent": 57, "width_of_hyperbolic_range_eV": 0.53, "absorption_of_a_small_sphere_in_water_um2_per_um3": {"400 to 700 nm": 9.5, "700 to 1350 nm": 4.1}, "mean_interband_ε2_from_800_to_2500_nm": 0.98}, "ground_state": {"method": "r²SCAN", "program": "dft", "energy_above_hull_meV_per_atom": 0, "magnetic_order": "none"}, "notes_on_the_results": {"notes": ["In this method it is a semimetal, whose few free carriers depend on how the Fermi level is smeared. Their plasma energy comes out about 1.5 eV (0.7 across c and 2.4 along c), which is too rough to count as a value, and the plasmon gets none either.", "Up to 8 eV, the mean ε₂ of the transitions between bands has local peaks of 3.3 at 1.4 eV, 8.5 at 2.9 eV, 6.7 at 3.8 eV and 3.2 at 7.4 eV. It is already over 1 at 0.3 eV, the lowest energy that is looked at, so no onset is given. But it falls under 1 higher up. Counting only energies below 5 eV, it stays there longest from 0.32 eV, and that stretch ends at 1.23 eV.", "At 633 nm, by axis, ε is 9.8 + 8.6i across c and 3.3 + 0.61i along c. Depending on the polarisation, it reflects 35% across c and 9% along c, a contrast of 26 points.", "Between 0.5 and 5 eV, a small sphere of it in water absorbs with its most prominent peak at 4.96 eV, where its cross-section for each volume is 61 μm² per μm³ and ε is −0.30 + 3.5i for the polarisation that absorbs most. The sphere's plasmon needs ε₁ near −3.5 and a small ε₂.", "From 0.35 eV to 0.88 eV the crystal is hyperbolic: ε₁ is negative for one polarisation and positive for another, and in both larger in size than ε₂. The loss matters least at 0.56 eV, where ε is 6.5 + 0.26i across c and −12 + 3.2i along c. Its lower end is set by the positive ε₁, and just beyond it ε is 1.7 + 2.0i across c. Its upper end is set by the negative ε₁, and just beyond it ε is −0.85 + 0.90i along c."]}, "run_times": {"this_property": ["r²SCAN single point with independent-particle optics (20 atoms, 200 k-points, 236 bands, k·p interpolation between the k-points): 53 s on 16 vCPUs (AMD EPYC)."]}}